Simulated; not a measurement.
{"series": "Core levels after adsorption of AlEt3 on Ru(0001)", "what_changes": "how the surface is ended", "about": "These values are gathered from the members' own records, and the series may have further members that aren't given here. A pair of members is compared in the methods that have both. The methods disagree on it if two put it in opposite orders, each by more than any stated margin, and it's otherwise too close to tell if one is within that margin. Signs are counted likewise. A percentage is null where the mean size is within the margin. Agreement between methods doesn't show that they're right.", "quantities": [{"quantity": "Al 2p3/2 binding energy from the Fermi level, in eV", "methods_and_checks": ["Plane-wave PAW DFT in VASP 6.6.1, as the difference of total energies with and without a core hole, corrected on a surface for the hole's periodic images. Each functional takes the same structure, which r²SCAN+rVV10 in our DFT code relaxed, mostly from a learned potential's proposal. Each element's binding energies are tied to one measured line, so the functionals' agreement on their size shows little, and it's their changes between members that test them. The runs have a frozen core, and on our test molecules r²SCAN's 2p shifts of Al, Si, P and S were on average 6 to 7% larger than all-electron PySCF's, by up to 0.6 eV, and some metals' were off by as large a share or more. A small shift whose initial- and final-state parts nearly cancel can be off by a larger one. A member with unlike atoms of an element gives the sort that its note names. Unless the quantity names an element, that atom can be of another element from one member to the next, as the one that binds comes first. Outside metals each face has its own zero, its vacuum level, so a change of binding energy between faces includes that of their potentials, and spectra wouldn't show it as it stands. Members can differ in their site and coverage, and their own records have the known errors."], "members": [{"member": "bare Ru(0001)", "note": "2p3/2 of Al in AlEt3, bonded to 3 C, and to 3 Ru of the surface; its own record has a doubt; its sort is unchecked against measurements", "r²SCAN": 72.7, "RPBE": 72.73, "PBEsol": 72.66}, {"member": "Ru(0001), with a full layer of H in fcc hollows", "note": "2p3/2 of Al in AlEt3 (which has no bond to the surface), bonded to 3 C; its own record has a doubt; its sort is unchecked against measurements", "r²SCAN": 72.17, "RPBE": 72.21, "PBEsol": 72.12}, {"member": "Ru(0001), with a quarter layer of O in hcp hollows (2×2)", "note": "2p3/2 of Al in AlEt3, bonded to 3 C, and to O of the surface; its sort is unchecked against measurements", "r²SCAN": 71.8, "RPBE": 71.87, "PBEsol": 71.76}], "agreement": {"margin": 0.1, "all methods": {"on_each_member's_sign": {"agree": 3, "disagree": 0}, "on_each_pair's_order": {"agree": 3, "disagree": 0}}, "RPBE against r²SCAN": {"on_each_member's_sign": {"agree": 3, "disagree": 0}, "on_each_pair's_order": {"agree": 3, "disagree": 0}, "mean_difference": 0.0467, "mean_absolute_difference_as_percent_of_the_mean_size": 0.1, "mean_absolute_difference_in_changes_between_members_as_percent_of_their_mean_size": 4.4}, "PBEsol against r²SCAN": {"on_each_member's_sign": {"agree": 3, "disagree": 0}, "on_each_pair's_order": {"agree": 3, "disagree": 0}, "mean_difference": -0.0433, "mean_absolute_difference_as_percent_of_the_mean_size": 0.1, "mean_absolute_difference_in_changes_between_members_as_percent_of_their_mean_size": 1.1}}}, {"quantity": "shift from free AlEt3's Al bonded to 3 C, in eV", "methods_and_checks": ["Plane-wave PAW DFT in VASP 6.6.1, as the difference of total energies with and without a core hole, corrected on a surface for the hole's periodic images. Each functional takes the same structure, which r²SCAN+rVV10 in our DFT code relaxed, mostly from a learned potential's proposal. Each element's binding energies are tied to one measured line, so the functionals' agreement on their size shows little, and it's their changes between members that test them. The runs have a frozen core, and on our test molecules r²SCAN's 2p shifts of Al, Si, P and S were on average 6 to 7% larger than all-electron PySCF's, by up to 0.6 eV, and some metals' were off by as large a share or more. A small shift whose initial- and final-state parts nearly cancel can be off by a larger one. A member with unlike atoms of an element gives the sort that its note names. Unless the quantity names an element, that atom can be of another element from one member to the next, as the one that binds comes first. Outside metals each face has its own zero, its vacuum level, so a change of binding energy between faces includes that of their potentials, and spectra wouldn't show it as it stands. Members can differ in their site and coverage, and their own records have the known errors."], "members": [{"member": "bare Ru(0001)", "note": "2p3/2 of Al in AlEt3, bonded to 3 C, and to 3 Ru of the surface; counted from free AlEt3's Al bonded to 3 C; its own record has a doubt; its sort is unchecked against measurements", "r²SCAN": -1.16, "RPBE": -1.25, "PBEsol": -1.04}, {"member": "Ru(0001), with a full layer of H in fcc hollows", "note": "2p3/2 of Al in AlEt3 (which has no bond to the surface), bonded to 3 C; counted from free AlEt3's Al bonded to 3 C; its own record has a doubt; its sort is unchecked against measurements", "r²SCAN": -1.73, "RPBE": -1.8, "PBEsol": -1.73}, {"member": "Ru(0001), with a quarter layer of O in hcp hollows (2×2)", "note": "2p3/2 of Al in AlEt3, bonded to 3 C, and to O of the surface; counted from free AlEt3's Al bonded to 3 C; its sort is unchecked against measurements", "r²SCAN": -1.89, "RPBE": -1.95, "PBEsol": -1.81}], "agreement": {"margin": 0.1, "all methods": {"on_each_member's_sign": {"agree": 3, "disagree": 0}, "on_each_pair's_order": {"agree": 2, "disagree": 0, "too_close_to_tell": 1}}, "RPBE against r²SCAN": {"on_each_member's_sign": {"agree": 3, "disagree": 0}, "on_each_pair's_order": {"agree": 3, "disagree": 0}, "mean_difference": -0.0733, "mean_absolute_difference_as_percent_of_the_mean_size": 4.6, "mean_absolute_difference_in_changes_between_members_as_percent_of_their_mean_size": 4.1}, "PBEsol against r²SCAN": {"on_each_member's_sign": {"agree": 3, "disagree": 0}, "on_each_pair's_order": {"agree": 2, "disagree": 0, "too_close_to_tell": 1}, "mean_difference": 0.0667, "mean_absolute_difference_as_percent_of_the_mean_size": 4.2, "mean_absolute_difference_in_changes_between_members_as_percent_of_their_mean_size": 16.4}}}, {"quantity": "C 1s binding energy from the Fermi level, in eV", "methods_and_checks": ["Plane-wave PAW DFT in VASP 6.6.1, as the difference of total energies with and without a core hole, corrected on a surface for the hole's periodic images. Each functional takes the same structure, which r²SCAN+rVV10 in our DFT code relaxed, mostly from a learned potential's proposal. Each element's binding energies are tied to one measured line, so the functionals' agreement on their size shows little, and it's their changes between members that test them. The runs have a frozen core, and on our test molecules r²SCAN's 2p shifts of Al, Si, P and S were on average 6 to 7% larger than all-electron PySCF's, by up to 0.6 eV, and some metals' were off by as large a share or more. A small shift whose initial- and final-state parts nearly cancel can be off by a larger one. A member with unlike atoms of an element gives the sort that its note names. Unless the quantity names an element, that atom can be of another element from one member to the next, as the one that binds comes first. Outside metals each face has its own zero, its vacuum level, so a change of binding energy between faces includes that of their potentials, and spectra wouldn't show it as it stands. Members can differ in their site and coverage, and their own records have the known errors."], "members": [{"member": "bare Ru(0001)", "note": "1s of C in AlEt3, bonded to 2 H, C and Al, and to Ru of the surface; its own record has a doubt; its sort is unchecked against measurements", "r²SCAN": 284.0, "RPBE": 284.03, "PBEsol": 284.09}, {"member": "Ru(0001), with a full layer of H in fcc hollows", "note": "1s of C in AlEt3 (which has no bond to the surface), bonded to 2 H, C and Al; its sort is unchecked against measurements", "r²SCAN": 282.78, "RPBE": 282.87, "PBEsol": 282.89}, {"member": "Ru(0001), with a quarter layer of O in hcp hollows (2×2)", "note": "1s of C in AlEt3, bonded to 2 H, C and Al; its sort is unchecked against measurements", "r²SCAN": 282.84, "RPBE": 282.93, "PBEsol": 282.94}], "agreement": {"margin": 0.1, "all methods": {"on_each_member's_sign": {"agree": 3, "disagree": 0}, "on_each_pair's_order": {"agree": 2, "disagree": 0, "too_close_to_tell": 1}}, "RPBE against r²SCAN": {"on_each_member's_sign": {"agree": 3, "disagree": 0}, "on_each_pair's_order": {"agree": 2, "disagree": 0, "too_close_to_tell": 1}, "mean_difference": 0.07, "mean_absolute_difference_as_percent_of_the_mean_size": 0.0, "mean_absolute_difference_in_changes_between_members_as_percent_of_their_mean_size": 4.9}, "PBEsol against r²SCAN": {"on_each_member's_sign": {"agree": 3, "disagree": 0}, "on_each_pair's_order": {"agree": 2, "disagree": 0, "too_close_to_tell": 1}, "mean_difference": 0.1, "mean_absolute_difference_as_percent_of_the_mean_size": 0.0, "mean_absolute_difference_in_changes_between_members_as_percent_of_their_mean_size": 1.6}}}, {"quantity": "shift from free AlEt3's C bonded to 2 H, C and Al, in eV", "methods_and_checks": ["Plane-wave PAW DFT in VASP 6.6.1, as the difference of total energies with and without a core hole, corrected on a surface for the hole's periodic images. Each functional takes the same structure, which r²SCAN+rVV10 in our DFT code relaxed, mostly from a learned potential's proposal. Each element's binding energies are tied to one measured line, so the functionals' agreement on their size shows little, and it's their changes between members that test them. The runs have a frozen core, and on our test molecules r²SCAN's 2p shifts of Al, Si, P and S were on average 6 to 7% larger than all-electron PySCF's, by up to 0.6 eV, and some metals' were off by as large a share or more. A small shift whose initial- and final-state parts nearly cancel can be off by a larger one. A member with unlike atoms of an element gives the sort that its note names. Unless the quantity names an element, that atom can be of another element from one member to the next, as the one that binds comes first. Outside metals each face has its own zero, its vacuum level, so a change of binding energy between faces includes that of their potentials, and spectra wouldn't show it as it stands. Members can differ in their site and coverage, and their own records have the known errors."], "members": [{"member": "bare Ru(0001)", "note": "1s of C in AlEt3, bonded to 2 H, C and Al, and to Ru of the surface; counted from free AlEt3's C bonded to 2 H, C and Al; its own record has a doubt; its sort is unchecked against measurements", "r²SCAN": -0.32, "RPBE": -0.44, "PBEsol": -0.22}, {"member": "Ru(0001), with a full layer of H in fcc hollows", "note": "1s of C in AlEt3 (which has no bond to the surface), bonded to 2 H, C and Al; counted from free AlEt3's C bonded to 2 H, C and Al; its sort is unchecked against measurements", "r²SCAN": -1.57, "RPBE": -1.63, "PBEsol": -1.56}, {"member": "Ru(0001), with a quarter layer of O in hcp hollows (2×2)", "note": "1s of C in AlEt3, bonded to 2 H, C and Al; counted from free AlEt3's C bonded to 2 H, C and Al; its sort is unchecked against measurements", "r²SCAN": -1.31, "RPBE": -1.38, "PBEsol": -1.23}], "agreement": {"margin": 0.1, "all methods": {"on_each_member's_sign": {"agree": 3, "disagree": 0}, "on_each_pair's_order": {"agree": 3, "disagree": 0}}, "RPBE against r²SCAN": {"on_each_member's_sign": {"agree": 3, "disagree": 0}, "on_each_pair's_order": {"agree": 3, "disagree": 0}, "mean_difference": -0.0833, "mean_absolute_difference_as_percent_of_the_mean_size": 7.8, "mean_absolute_difference_in_changes_between_members_as_percent_of_their_mean_size": 4.8}, "PBEsol against r²SCAN": {"on_each_member's_sign": {"agree": 3, "disagree": 0}, "on_each_pair's_order": {"agree": 3, "disagree": 0}, "mean_difference": 0.0633, "mean_absolute_difference_as_percent_of_the_mean_size": 5.9, "mean_absolute_difference_in_changes_between_members_as_percent_of_their_mean_size": 7.2}}}, {"quantity": "shift from free AlEt3's C bonded to 3 H and C, in eV", "methods_and_checks": ["Plane-wave PAW DFT in VASP 6.6.1, as the difference of total energies with and without a core hole, corrected on a surface for the hole's periodic images. Each functional takes the same structure, which r²SCAN+rVV10 in our DFT code relaxed, mostly from a learned potential's proposal. Each element's binding energies are tied to one measured line, so the functionals' agreement on their size shows little, and it's their changes between members that test them. The runs have a frozen core, and on our test molecules r²SCAN's 2p shifts of Al, Si, P and S were on average 6 to 7% larger than all-electron PySCF's, by up to 0.6 eV, and some metals' were off by as large a share or more. A small shift whose initial- and final-state parts nearly cancel can be off by a larger one. A member with unlike atoms of an element gives the sort that its note names. Unless the quantity names an element, that atom can be of another element from one member to the next, as the one that binds comes first. Outside metals each face has its own zero, its vacuum level, so a change of binding energy between faces includes that of their potentials, and spectra wouldn't show it as it stands. Members can differ in their site and coverage, and their own records have the known errors."], "members": [{"member": "bare Ru(0001)", "note": "1s of C in AlEt3, bonded to 3 H and C; the mean of 1 at -0.90 and 2 at -0.95 in r²SCAN; counted from free AlEt3's C bonded to 3 H and C; its own record has a doubt; its sort is unchecked against measurements", "r²SCAN": -0.93, "RPBE": -1.05, "PBEsol": -0.88}, {"member": "Ru(0001), with a full layer of H in fcc hollows", "note": "1s of C in AlEt3 (which has no bond to the surface), bonded to 3 H and C; counted from free AlEt3's C bonded to 3 H and C; its sort is unchecked against measurements", "r²SCAN": -1.58, "RPBE": -1.63, "PBEsol": -1.57}, {"member": "Ru(0001), with a quarter layer of O in hcp hollows (2×2)", "note": "1s of C in AlEt3, bonded to 3 H and C; counted from free AlEt3's C bonded to 3 H and C; its sort is unchecked against measurements", "r²SCAN": -1.27, "RPBE": -1.4, "PBEsol": -1.23}], "agreement": {"margin": 0.1, "all methods": {"on_each_member's_sign": {"agree": 3, "disagree": 0}, "on_each_pair's_order": {"agree": 3, "disagree": 0}}, "RPBE against r²SCAN": {"on_each_member's_sign": {"agree": 3, "disagree": 0}, "on_each_pair's_order": {"agree": 3, "disagree": 0}, "mean_difference": -0.1, "mean_absolute_difference_as_percent_of_the_mean_size": 7.9, "mean_absolute_difference_in_changes_between_members_as_percent_of_their_mean_size": 12.3}, "PBEsol against r²SCAN": {"on_each_member's_sign": {"agree": 3, "disagree": 0}, "on_each_pair's_order": {"agree": 3, "disagree": 0}, "mean_difference": 0.0333, "mean_absolute_difference_as_percent_of_the_mean_size": 2.6, "mean_absolute_difference_in_changes_between_members_as_percent_of_their_mean_size": 6.2}}}, {"quantity": "shift from the substrate's own line, of a surface atom that the species has changed, in eV", "methods_and_checks": ["Plane-wave PAW DFT in VASP 6.6.1, as the difference of total energies with and without a core hole, corrected on a surface for the hole's periodic images. Each functional takes the same structure, which r²SCAN+rVV10 in our DFT code relaxed, mostly from a learned potential's proposal. Each element's binding energies are tied to one measured line, so the functionals' agreement on their size shows little, and it's their changes between members that test them. The runs have a frozen core, and on our test molecules r²SCAN's 2p shifts of Al, Si, P and S were on average 6 to 7% larger than all-electron PySCF's, by up to 0.6 eV, and some metals' were off by as large a share or more. A small shift whose initial- and final-state parts nearly cancel can be off by a larger one. A member with unlike atoms of an element gives the sort that its note names. Unless the quantity names an element, that atom can be of another element from one member to the next, as the one that binds comes first. Outside metals each face has its own zero, its vacuum level, so a change of binding energy between faces includes that of their potentials, and spectra wouldn't show it as it stands. Members can differ in their site and coverage, and their own records have the known errors."], "members": [{"member": "bare Ru(0001)", "note": "3d5/2 of surface Ru bonded to 9 Ru, and to C and Al of the species; its own record has a doubt; its sort is unchecked against measurements", "r²SCAN": -0.26, "RPBE": -0.25, "PBEsol": -0.24}, {"member": "Ru(0001), with a quarter layer of O in hcp hollows (2×2)", "note": "3d5/2 of surface Ru bonded to H and 9 Ru; its sort is unchecked against measurements", "r²SCAN": -0.42, "RPBE": -0.4, "PBEsol": -0.36}], "agreement": {"margin": 0.1, "all methods": {"on_each_member's_sign": {"agree": 2, "disagree": 0}, "on_each_pair's_order": {"agree": 1, "disagree": 0}}, "RPBE against r²SCAN": {"on_each_member's_sign": {"agree": 2, "disagree": 0}, "on_each_pair's_order": {"agree": 1, "disagree": 0}, "mean_difference": 0.015, "mean_absolute_difference_as_percent_of_the_mean_size": 4.4, "mean_absolute_difference_in_changes_between_members_as_percent_of_their_mean_size": 6.2}, "PBEsol against r²SCAN": {"on_each_member's_sign": {"agree": 2, "disagree": 0}, "on_each_pair's_order": {"agree": 1, "disagree": 0}, "mean_difference": 0.04, "mean_absolute_difference_as_percent_of_the_mean_size": 11.8, "mean_absolute_difference_in_changes_between_members_as_percent_of_their_mean_size": 25.0}}}]}